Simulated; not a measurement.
{"formula": "Ce2Pa2O7", "space_group": "Fd-3m", "property": "electric field gradients and quadrupole couplings", "method": {"name": "r²SCAN", "program": "dft", "known_error": "In our tests on 74 crystals, none a known magnet or with a U, 83 quadrupole couplings lay typically 10% from the measured ones, but small ones can be far off, and in four salts with nearly degenerate d orbitals Fe's Mössbauer splittings were mostly 1.6 to 3 times too large."}, "notes": ["The gradients are for atoms at rest. Vzz is the tensor's principal value of largest size. A coupling is the size of eQVzz/h, for the isotope's tabulated quadrupole moment Q (Stone, IAEA, INDC(NDS)-0833, 2021). A site's number counts its element's sites in the structure's order.", "Spin–orbit coupling is left out, which can move the gradients at and beside Ce and Pa. In our tests it moved some heavy elements' by next to nothing, and Bi's in Bi₂Se₃ by over half.", "The remaining notes are on the crystal's structure and ground state.", "Few compounds of Pa have been made, so a missing competing phase is likelier than usual.", "r²SCAN leaves the 4f electron of trivalent Ce at the Fermi level, which can make an insulator a metal. A partly filled 4f shell has several states in r²SCAN, and a calculation can end in one that is up to 0.1 eV per atom above the lowest.", "The ground state's two gaps alone don't show whether spin–orbit coupling has inverted the bands.", "Beside the open 4f shell of trivalent Ce, Eu or Yb, the gap in r²SCAN usually opens at the 4f levels, and was 4 to 8 times too narrow in our tests on five oxides.", "With spin–orbit coupling a gap in r²SCAN is usually too narrow, unless the bands are inverted, so it needn't be nearer the real one than the gap without.", "r²SCAN can choose the wrong magnetic order, or give one to a crystal that really has none."], "structure": {"origin_choice": 2, "cell": {"a": 11.035}, "sites": [["Ce", "16c", 0, 0, 0], ["Pa", "16d", 0.5, 0.5, 0.5], ["O", "8a", 0.125, 0.125, 0.125], ["O", "48f", 0.3976, 0.125, 0.125]], "relaxed_in": "r²SCAN", "starting_structure": "a calculated one from the Alexandria database"}, "values": {"sites": {"Ce": {"Vzz_1e21_V_per_m2": null}, "Pa": {"Vzz_1e21_V_per_m2": null}, "O1": {"Vzz_1e21_V_per_m2": 0.006, "asymmetry": 0.0, "Vzz_axis": "along ⟨100⟩", "isotope": "17O", "quadrupole_coupling_size_MHz": 0.0035, "highest_NQR_line_MHz": 0.001}, "O2": {"Vzz_1e21_V_per_m2": -0.88, "asymmetry": 0.45, "Vzz_axis": "along ⟨110⟩", "isotope": "17O", "quadrupole_coupling_size_MHz": 0.543, "highest_NQR_line_MHz": 0.157}}}, "ground_state": {"method": "r²SCAN", "program": "dft", "energy_above_hull_meV_per_atom": 3, "magnetic_order": "antiferromagnetic"}, "notes_on_the_results": {"notes": ["In 10²¹ V/m², Vzz comes out as −10.6 (asymmetry 0.02) at Ce and +54.9 (asymmetry 0.00) at Pa. That isn't given as a value, since the f shell may be partly filled, and this calculation can't be relied on for which of its orbitals are filled.", "By Löwdin's projections, O1's p orbital along the axis of Vzz holds 1.64 electrons, and the two across it 1.64 each on average; O2's p orbital along the axis of Vzz holds 1.60 electrons, and the two across it 1.61 each on average. These counts move charge from anions to cations, so they compare only between sites with like neighbours, and to about 0.03 electron. In our tests an imbalance of under 0.2 electron followed the gradient poorly.", "The structure's symmetry would allow no gradient at O1, but the magnetic order, or a distortion too slight to be shown, breaks that symmetry.", "The gradients are those of the magnetic state, whose order, uneven filling of the orbitals or slight distortion can give a site a gradient or an asymmetry that the structure's symmetry forbids. Where it makes a site's atoms differ, the largest is given. Vzz runs from −0.88 to −0.80 at O2. An NQR line leaves out the hyperfine field of that order, which would split it."]}, "run_times": {"this_property": ["r²SCAN single point with electric field gradients (22 atoms, 5×5×5 k-mesh, spin-polarised): 2.5 min on 16 vCPUs (Intel Xeon).", "r²SCAN single point (22 atoms, 5×5×5 k-mesh, spin-polarised): 1.9 min on 16 vCPUs (Intel Xeon).", "Together these used 71 vCPU-minutes."]}}